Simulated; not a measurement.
{"fragment": "C2H5", "formula": "C2H5", "face": "MnP-type RhSi(011)", "about": "Part of a network of reactions for the thermal atomic layer deposition of RhSi on itself. The slab was cut from the crystal at rev-vdW-DF2's lattice (a = 5.570, b = 3.107, c = 6.393 Å), and is 7.0 Å thick, with its lowest 50% of atoms held and Si outermost. In rev-vdW-DF2 it had the lowest surface energy of 38 endings of 9 low-index faces that aren't polar, each in its smallest cell, at chemical potentials midway between those of the film's equilibria with its two neighbouring solids. In rev-vdW-DF2's tests of this slab with Cl, CO and an adatom, a finer k-mesh than the energies' moved an energy of adsorption by up to 0.02 eV (1.2%), and more held layers by 0.05 eV (3.8%), where the percentages are of those energies' mean size. The film is taken to be this form of the crystal, though it may grow in another, or be amorphous.", "method": "Plane-wave PAW DFT. rev-vdW-DF2 made the structures and vibrations, from starts that learned potentials proposed, and r²SCAN+rVV10, optB88-vdW and RPBE are single points on those structures. optB88-vdW is close kin to rev-vdW-DF2, so their agreement shows little, and RPBE has no dispersion, so it binds large fragments too weakly. A star marks what is adsorbed. Each fragment is alone in its cell on a clean face, where a film that grows is crowded and rough. Energies are electronic, with no zero-point energy unless they say so. The slab is Rh48Si48, with its lowest 48 atoms held, in a cell of 1.58 nm² by 25 Å, with a dipole correction. Its k-mesh is 2×2 shifted for structures and 2×2 shifted for energies, which are extrapolated from a Gaussian smearing of 0.2 eV. Each energy had a search for lower electronic states. rev-vdW-DF2's also tested for a magnet, and the other methods have spin only where it found one. Free molecules and solids were relaxed in rev-vdW-DF2 too, in cells and meshes of their own, and each method has one cutoff for them and the slab. Atoms count as bonded within 1.22 times the sum of their covalent radii plus 0.1 Å, and hollows of different stacking aren't told apart. Wavenumbers are with the slab held still, so by the reduced mass the stretch of a bond to one of its atoms is too low, by up to about half where that atom is much the lighter.", "search": "The learned potential PET-MAD relaxed 40 starts, which were made by docking it at random sites. It then tried 16 changes to the lowest. Another learned potential relaxed 96 more starts. DFT relaxed 5 of the proposed structures.", "known_errors": ["Against 9 binding energies of H, O and small molecules on Ru, Rh and Ir, derived from measurements, the mean absolute error was 0.33 eV (29% of the mean size) in rev-vdW-DF2, 0.49 (43%) in r²SCAN+rVV10, 0.33 (29%) in optB88-vdW and 0.29 (25%) in RPBE. In rev-vdW-DF2, all of them were too strong. RPBE's error is mostly that of NH₃ and two alkanes, which it binds too weakly or not at all. In rev-vdW-DF2, 7 differences between them of over 0.2 eV (0.61 on average) were 25% off, and 100% had the right sign. So rev-vdW-DF2 missed our pass mark (0.2 eV and 25%, with differences under 50% off and 85% right in sign). Trends between faces are barely tested. No measured case had a halogen, a precursor or a large ligand, or was on Mo or a compound.", "A random 75 early fragments were searched again, about three times as hard and from another seed. In rev-vdW-DF2 that found a state over 0.1 eV lower (3% of a mean formation energy) in 6 of them, by at most 0.8 eV. The larger ones among them had had about 50 to 65 starts on PET-MAD, where later ones have 112."], "first_starts_that_became_something_else_on_PET-MAD": {"C2H4* + H*": 3}, "formation_energy_eV": {"reaction": "2 CH4(g) → C2H5* + 1.5 H2(g)", "rev-vdW-DF2": 0.44, "r²SCAN+rVV10": 0.45, "optB88-vdW": 0.38, "RPBE": 1.04, "range": "0.66 eV, 114% of their mean size (0.07 eV without RPBE)", "signs": "agree"}, "in_rev-vdW-DF2": {"bonded": "C to 1 Si", "bonds_to_the_slab_Å": {"C1–Si(s)": [1.9]}, "own_bonds_Å": {"C1–H2": 1.1, "C1–H3": 1.1, "C1–C4": 1.53, "C4–H5": 1.1, "C4–H6": 1.1, "C4–H7": 1.1}, "bader_charge_e": -0.63, "bader_charges_e": {"C1": -0.65, "H2": 0.0, "H3": 0.01, "C4": 0.03, "H5": -0.01, "H6": -0.0, "H7": -0.01}, "work_function_eV": {"clean": 4.84, "with_it": 4.75}, "largest_move_of_a_slab_atom_Å": 0.28, "poses_and_their_eV_above_it_on_the_structures_mesh": [["C to 1 Si", 0.0], ["C to 1 Si", 0.02]], "structure_Å": "C1 0.00 0.00 2.16; H2 0.97 0.34 2.55; H3 -0.18 -1.01 2.56; C4 -1.12 0.96 2.58; H5 -2.10 0.62 2.22; H6 -1.17 1.05 3.68; H7 -0.95 1.97 2.17; Si(s) 0.22 -0.18 0.27"}, "run_times": ["a search for a fragment's poses with the learned potential PET-MAD (103 atoms): 222 s on 16 vCPUs (AMD EPYC).", "relaxations with a learned potential, and not DFT (103 atoms): 8 s on one shared H100.", "rev-vdW-DF2 relaxation of a slab, 6 runs (96 to 103 atoms): 34 to 362 s each on 16 vCPUs (AMD EPYC).", "rev-vdW-DF2 single point on a slab, with a search for lower electronic states, 3 runs (96 to 103 atoms): 30 to 238 s each on 16 vCPUs (AMD EPYC).", "r²SCAN+rVV10 single point on a slab, with a search for lower electronic states, 2 runs (96 to 103 atoms): 138 to 175 s each on 16 vCPUs (AMD EPYC).", "optB88-vdW single point on a slab, with a search for lower electronic states, 2 runs (96 to 103 atoms): 26 to 51 s each on 16 vCPUs (AMD EPYC).", "RPBE single point on a slab, with a search for lower electronic states, 2 runs (96 to 103 atoms): 19 to 28 s each on 16 vCPUs (AMD EPYC).", "rev-vdW-DF2 force constants of an adsorbate by finite differences in the DFT code, 2 runs (103 atoms): 449 to 501 s each on 16 vCPUs (AMD EPYC)."]}